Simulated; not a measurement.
{"formula": "BiMoO4", "space_group": "Cmcm", "property": "plasma frequency and Fermi velocity", "method": {"name": "r²SCAN+U (U = 2.7 eV on Mo)", "program": "The DFT code and BoltzTraP2 26.3.1", "known_error": "In our tests on 28 metals, its plasma frequencies missed the measured ones by 13% in the median and were mostly too high, most of all in the magnets Fe and FeSn, at 1.7 and 2.6 times the measured."}, "notes": ["BoltzTraP2 interpolated the bands from 4170 irreducible k-points. The sums over the Fermi surface are at 300 K, without spin–orbit coupling. The plasma frequency is Drude's, unscreened. All electrons are taken to have one mean free path λ, which isn't calculated. Correlations that make electrons heavier are left out.", "These figures depend on the U, and this method can leave a real Mott insulator metallic.", "These are the figures of the magnetic order that is given, and can change much with that order.", "The remaining notes are on the crystal's structure and ground state.", "r²SCAN+U can choose the wrong magnetic order, or give one to a crystal that really has none.", "A U can give moments to a compound with one d electron that really has none, as it does the metal SrVO₃, and VO₂, whose ions really pair."], "caution": "The crystal's structure or ground state is in some doubt; see the notes after the results.", "values": {"plasma_frequency_eV": 2.57, "rms_fermi_velocity_1e5_m_per_s": 6.34, "resistivity_times_mean_free_path_1e-16_ohm_m2": 48.1, "lowest_plasma_frequency_eV": 0.39, "highest_plasma_frequency_eV": 3.45, "resistivity_times_mean_free_path_along_best_axis_1e-16_ohm_m2": 28.0, "resistivity_times_mean_free_path_along_worst_axis_1e-16_ohm_m2": null, "spin_polarisation_of_current_percent": 100}, "structure": {"cell": {"a": 3.87, "b": 15.139, "c": 5.595}, "sites": [["Bi", "4c", 0, 0.3076, 0.25], ["Mo", "4c", 0, 0.0834, 0.25], ["O", "4a", 0, 0, 0], ["O", "4c", 0, 0.5907, 0.25], ["O", "8f", 0, 0.1877, 0.0149]], "relaxed_in": "r²SCAN+U (U = 2.7 eV on Mo)", "starting_structure": "a calculated one from the Alexandria database"}, "ground_state": {"method": "r²SCAN+U", "program": "dft", "energy_above_hull_meV_per_atom": 42, "magnetic_order": "ferromagnetic", "kind_of_order_is_decided_in_this_method": false}, "notes_on_the_results": {"notes": ["The plasma frequency is 3.45 eV along a, 2.78 along c and 0.39 along b, with a root mean square of 2.57.", "The resistivity times λ is 28.0 × 10⁻¹⁶ Ω m² along a, 38.3 along c and 1700 along b, with a harmonic mean of 48.1. A product of over 999 isn't given as a value, since it is only rough, and the k-mesh's noise can make it far too low.", "The mean plasma frequency is 2.57 eV for the majority spin and 0.00 eV for the minority spin, which add in squares. In these sums the two spins have 0.09 and 0.00 states per eV and atom. With one relaxation time, the current's spin polarisation is 100%, in favour of the majority spin.", "The remaining notes are on the crystal's structure and ground state.", "The magnetic order is undecided, since the lowest states are too close to rank with confidence.", "The crystal comes out as a metal with its U, which suits insulators: a U favours moments, and an order of charges or orbitals that would open a gap can be missed."]}, "run_times": {"this_property": ["r²SCAN+U single point with band energies, 15 runs (12 atoms, 648 k-points, spin-polarised): from 17 s (bands at 96 k-points) to 49 s (bands at 695 k-points) on 16 vCPUs, summing to 8.0 min.", "BoltzTraP2, band interpolation and Boltzmann transport, 4 runs (12 atoms, 7 bands): from 5 s (96 irreducible k-points) to 21 s (1,495 irreducible k-points) on 4 vCPUs, summing to 39 s.", "BoltzTraP2, band interpolation and Boltzmann transport (12 atoms, 7 bands, 4,170 irreducible k-points): 71 s on 32 vCPUs (AMD EPYC).", "Together these used 2.8 vCPU-hours."]}}